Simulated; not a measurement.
{"formula": "Mg8Zn2Ga3", "space_group": "Cmmm", "property": "plasma frequency and Fermi velocity", "method": {"name": "r²SCAN", "program": "The DFT code and BoltzTraP2 26.3.1", "known_error": "In our tests on 28 metals, its plasma frequencies missed the measured ones by 13% in the median and were mostly too high, most of all in the magnets Fe and FeSn, at 1.7 and 2.6 times the measured."}, "notes": ["BoltzTraP2 interpolated the bands from 2321 irreducible k-points. The sums over the Fermi surface are at 300 K, without spin–orbit coupling. The plasma frequency is Drude's, unscreened. All electrons are taken to have one mean free path λ, which isn't calculated. Correlations that make electrons heavier are left out."], "structure": {"cell": {"a": 9.212, "b": 12.796, "c": 4.627}, "sites": [["Mg", "4i", 0, 0.1292, 0], ["Mg", "4i", 0, 0.37, 0], ["Mg", "8q", 0.2403, 0.1281, 0.5], ["Zn", "4j", 0, 0.2552, 0.5], ["Ga", "2c", 0.5, 0, 0.5], ["Ga", "4g", 0.2456, 0, 0]], "relaxed_in": "r²SCAN", "starting_structure": "a calculated one from the Alexandria database"}, "values": {"plasma_frequency_eV": 4.89, "rms_fermi_velocity_1e5_m_per_s": 7.1, "resistivity_times_mean_free_path_1e-16_ohm_m2": 15.6, "lowest_plasma_frequency_eV": 4.36, "highest_plasma_frequency_eV": 5.35, "resistivity_times_mean_free_path_along_best_axis_1e-16_ohm_m2": 13.1, "resistivity_times_mean_free_path_along_worst_axis_1e-16_ohm_m2": 19.5}, "ground_state": {"method": "r²SCAN", "program": "dft", "energy_above_hull_meV_per_atom": 104, "magnetic_order": "none"}, "notes_on_the_results": {"notes": ["The plasma frequency is 5.35 eV along c, 4.92 along a and 4.36 along b, with a root mean square of 4.89. On their own k-mesh, these sums have 0.38 states per eV and atom at the Fermi level.", "The resistivity times λ is 13.1 × 10⁻¹⁶ Ω m² along c, 15.5 along a and 19.5 along b, with a harmonic mean of 15.6."]}, "run_times": {"this_property": ["r²SCAN single point with band energies, 9 runs (13 atoms, 180 k-points): from 8 s (bands at 54 k-points) to 45 s (bands at 2,321 k-points) on 16 vCPUs, summing to 3.5 min.", "BoltzTraP2, band interpolation and Boltzmann transport, 5 runs (13 atoms, 7 bands): from 6 s (54 irreducible k-points) to 31 s (2,321 irreducible k-points) on 4 vCPUs (Intel Xeon), summing to 67 s.", "Together these used 61 vCPU-minutes."]}}